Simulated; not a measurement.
{"formula": "CsZnPO4", "space_group": "Pnma", "property": "elastic stiffness", "method": {"name": "r²SCAN, from the stresses under small strains with the atoms relaxed, at 0 K", "program": "dft", "known_error": "In our tests of r²SCAN on semiconductors and insulators without moments, the bulk modulus was typically 6% from the measured one (167 crystals), and the shear modulus 4%, mostly too high (57)."}, "notes": ["The remaining notes are on the crystal's structure and ground state.", "The gap in r²SCAN is typically 20 to 30% too narrow, by our tests."], "caution": "Some of these results are doubtful; see the notes after them.", "structure": {"cell": {"a": 8.806, "b": 5.523, "c": 9.723}, "sites": [["Cs", "4c", 0.0046, 0.25, 0.2084], ["Zn", "4c", 0.3231, 0.25, 0.9175], ["P", "4c", 0.2129, 0.25, 0.5775], ["O", "4c", 0.0398, 0.25, 0.5782], ["O", "4c", 0.2764, 0.25, 0.7238], ["O", "8d", 0.2257, 0.5245, 1.0015]], "relaxed_in": "r²SCAN", "starting_structure": "a calculated one from the Materials Project"}, "values": {"bulk_modulus_GPa": null, "shear_modulus_GPa": null, "young_modulus_GPa": null, "poisson_ratio": null, "elastically_stable": null, "elastic_constants_GPa": null, "density_g_per_cm3": 4.12}, "ground_state": {"method": "r²SCAN", "program": "dft", "energy_above_hull_meV_per_atom": 15, "magnetic_order": "none"}, "notes_on_the_results": {"notes": ["A strain of about 1% moves atoms by up to 0.55 Å, and that cell ends about 3 meV per atom below the relaxed crystal. So the crystal is unstable, or only a small barrier keeps it from a lower structure, and there are no reliable elastic constants. Atoms of the site O1, counting that element's sites in the structure's order, move furthest, one of them roughly along c, under the strain ε₂ = −1%, ε₅ = +1.5% (x along a and y in the plane of a and b).", "A linear fit to the stresses all the same gives, in GPa, C₁₁ = 39.1, C₁₂ = 28.0, C₁₃ = 22.6, C₂₂ = 111, C₂₃ = 50.9, C₃₃ = 50.2, C₄₄ = 2.4, C₅₅ = 27.8, C₆₆ = 13.8 (atoms relaxed under strains of about 1%, x along a and y in the plane of a and b). Hill's mean of those gives a bulk modulus of 38.8 GPa and a shear modulus of 11.3 GPa. These numbers may be far off, and don't count as results.", "That fit includes the lower structure's stress, so its numbers aren't this crystal's.", "The remaining notes are on the crystal's structure and ground state.", "The crystal lies 15 meV per atom above another structure of this formula, one from the Materials Project in space group P2_1/c."]}, "run_times": {"this_property": ["r²SCAN relaxation in a fixed cell for the elastic constants, 6 runs (28 atoms, 54 k-points): from 27 s (10 steps) to 3.1 min (14 steps) on 16 vCPUs, summing to 6.7 min."]}}